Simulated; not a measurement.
{"formula": "CaIrF6", "space_group": "R-3", "property": "refractive index and optical absorption", "method": {"name": "r²SCAN by independent particles, moved to HSE06's gap, without excitons, local fields, phonons or spin–orbit coupling", "program": "dft", "known_error": "We have no test on magnets, and in our tests on 54 other crystals with direct gaps over 1.2 eV, it missed the refractive index measured below the gap by 3% on average."}, "notes": ["Spin–orbit coupling, which is left out, may change the gap and this spectrum.", "The onsets share the error of HSE06's gap. In our one test on a magnet of a 4d or 5d metal HSE06's gap was about 2 eV wider than the measured one, and in 44 magnetic insulators of 3d metals it missed by 0.7 eV on average.", "Coordinates of k are in the reciprocal axes of the conventional cell.", "The remaining notes are on the crystal's structure and ground state.", "With spin–orbit coupling a gap in r²SCAN is usually too narrow, so it needn't be nearer the real one than the gap without.", "The magnetic orders were compared without spin–orbit coupling, which is strong on Ir, and can change which is lowest.", "r²SCAN can choose the wrong magnetic order, or give one to a crystal that really has none."], "caution": "Some of these results are doubtful; see the notes after them.", "structure": {"cell": {"a": 5.29, "c": 14.804}, "sites": [["Ca", "3a", 0, 0, 0], ["Ir", "3b", 0, 0, 0.5], ["F", "18f", 0.0325, 0.3752, 0.2441]], "relaxed_in": "r²SCAN", "starting_structure": "a calculated one, made by putting other elements into a structure from the Materials Project or the Crystallography Open Database and relaxing it with the learned potential PET-OMat"}, "values": {"refractive_index_at_long_wavelengths": 1.58, "electronic_permittivity": 2.5, "refractive_index_at_589_nm": 1.71, "refractive_index_at_589_nm_by_polarisation": {"across c": 1.66, "along c": 1.82}, "birefringence_at_long_wavelengths": 0.029, "birefringence_at_589_nm": 0.154, "abbe_number": null, "onset_of_direct_absorption_at_1_per_μm_eV": 2.2, "onset_above_band_gap_eV": 0.1, "onset_of_direct_absorption_at_10_per_μm_eV": 2.32, "direct_absorption_at_589_nm_per_μm": 0, "efficiency_of_an_ideal_solar_cell_0.5_μm_thick_by_direct_absorption_percent": 5.0}, "ground_state": {"method": "r²SCAN", "program": "dft", "energy_above_hull_meV_per_atom": 0, "magnetic_order": "ferromagnetic", "kind_of_order_is_decided_in_this_method": false}, "notes_on_the_results": {"notes": ["Every transition is moved up by 1.61 eV, which makes the least direct gap 2.20 eV, as in HSE06. The band gap in HSE06 is 2.10 eV, and without phonons nothing is absorbed between the two.", "The transition across r²SCAN's least direct gap, at the zone-boundary point k = (0.5, 0, 0.5), is forbidden or nearly so: its Kane energy 2|p|²/m is under 0.01 eV. No transition at that point up to 3.0 eV higher has a mean Kane energy of 1 eV.", "Up to 9 eV, the mean ε₂, smoothed, has a peak of 2.3 at 5.9 eV.", "The mean index doesn't rise from 656 nm to 486, where it is 1.64 and 1.51, so it has no Abbe number.", "Sunlight (AM1.5G) offers 12.5 mA/cm² above the band gap of 2.10 eV, of which a film 500 nm thick on a mirror, with no reflection at its front, absorbs 3.1 by direct transitions. With only the radiative loss of a perfect absorber with that gap, a film's efficiency would be 5.0%. That is as uncertain as the absorption near the edge.", "The shift exceeds the gap that it corrects, so the strength of the absorption near the edge is uncertain. Where that absorption is strong, the index is uncertain too, even at long wavelengths. In a magnet one shift for all transitions is crude, and those within an ion's own shell, which colour many such crystals, are missing. If p, d or f levels of Ir form a band edge, spin–orbit coupling mixes them, which can brighten a weak or forbidden transition, though not one that parity forbids.", "The remaining notes are on the crystal's structure and ground state.", "The magnetic order is undecided, since the lowest states are too close to rank with confidence.", "The gap depends on the order: in r²SCAN and on the same k-points, another state, with opposed spins and no net moment, has a gap that is 0.09 eV wider.", "Without a U, the gap in r²SCAN of a compound with moments on an open d shell can be several times too narrow.", "Spin–orbit coupling takes the ground state's largest spin moment from 0.52 to 0.33 μB."]}, "run_times": {"this_property": ["HSE06 single point with band energies (8 atoms, 4×4×4 k-mesh, bands at 1 k-point, spin-polarised): 35 s on 16 vCPUs (Intel Xeon).", "r²SCAN single point with independent-particle optics, 2 runs (8 atoms, 400 k-points, spin-polarised): 47 s (1 k-point for the optics, 22 empty bands) and 6.0 min (36 empty bands) on 4 vCPUs (AMD EPYC).", "Together these used 36 vCPU-minutes."]}}